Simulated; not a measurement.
{"formula": "Si3N4", "space_group": "P31c", "property": "point defect", "of": {"defect": "P on Si's site", "site": ["Si", "6c", 0.0863, 0.8329, 0.2921]}, "method": {"name": "HSE06 supercell at one k-point, with the atoms relaxed from where r²SCAN left them after a search in PBEsol, and corrected for its size, with r²SCAN's changes of energy in a larger supercell of 168 atoms", "program": "VASP 6.6.1, with our DFT code for the band gap and the permittivities, and pydefect 0.10.1 for the correction", "known_error": "Twenty donors' levels were 0.13 eV from measured ones on average, but the eight deeper than 0.1 eV were 0.3 off and the worst 1.2; those tests had no larger supercell and no relaxation in the hybrid."}, "notes": ["Only the nearest neighbours are listed, so longer bonds may be left out. An element's sites are numbered in the order in which the structure lists them.", "The remaining notes are on the crystal's structure and ground state.", "The gap in r²SCAN is typically 20 to 30% too narrow, by our tests."], "caution": "Some of these results are doubtful; see the notes after them.", "structure": {"cell": {"a": 7.752, "c": 5.62}, "sites": [["Si", "6c", 0.082, 0.5125, 0], ["Si", "6c", 0.0863, 0.8329, 0.2921], ["N", "2a", 0, 0, 0.2927], ["N", "2b", "1/3", "2/3", 0.9444], ["N", "6c", 0.0034, 0.6852, 0.0386], ["N", "6c", 0.0455, 0.3902, 0.2727]], "relaxed_in": "r²SCAN", "starting_structure": "a calculated one from the Materials Project"}, "values": {"host_band_gap_eV": 6.13, "stable_charges": null, "transition_levels": [{"charges": "+1/-1", "above_valence_band_eV": 4.28, "below_conduction_band_eV": 1.86}, {"charges": "-1/-3", "above_valence_band_eV": null, "below_conduction_band_eV": null}]}, "ground_state": {"method": "r²SCAN", "program": "our DFT code", "energy_above_hull_meV_per_atom": 0, "magnetic_order": "none"}, "notes_on_the_results": {"notes": ["Charges from +1 to −3 were calculated, in a supercell of 84 atoms whose images lie 9.6 Å apart. There, at one mean-value k-point, away from Γ, VASP relaxed 52 defect structures with PBEsol, and then, with r²SCAN, the best at each charge that the defect held. A relaxation stops, often at its first step in the second functional, once it is predicted to gain under 4 meV more in the first or 8 meV in the second, and that gain is counted. One that runs out of steps may have up to 50 meV left. The size correction (after Kumagai and Oba) uses a static permittivity of 7.6 to 7.8 by axis. Each of two sites of Si had its own search through the charges. The numbers here are for the site Si2, on which the defect costs least in r²SCAN, to within 0.05 eV, at a charge of −1.", "VASP then relaxed the perfect cell and five of the defect's structures in HSE06, on the same lattice. The perfect cell's atoms moved by up to 0.01 Å, which gained 0.00 eV, and the defect's structures were given the same moves beforehand. The valence-band top is the perfect cell's highest level, moved by r²SCAN's step from its k-point to the true top, and the gap of 6.1 eV is HSE06's by our DFT code.", "The study in r²SCAN has these doubts. At a charge of −3, but for the move of the conduction-band bottom to HSE06's, electrons are bound hardly more deeply than in the perfect crystal, if at all, and may lie on the host. So that charge isn't counted. Whether a charge more negative than −1 is stable isn't known, since that turns on an energy that this method can't give. The hybrid started only from its structures, so a level beside a charge of −3 isn't settled here either.", "With r²SCAN, VASP also relaxed the states that are stable or nearly so in a larger supercell, of 168 atoms whose images lie 13.4 Å apart, and corrected them likewise. That changed their energies by −0.01 eV at +1, +0.01 eV at 0, +0.03 eV at −1, −0.05 eV at −2 and +0.07 eV at −3. HSE06 wasn't run in that cell, and its energies at those charges are given the same changes.", "As the Fermi level rises through the gap, the defect's charge seems to go from +1 to −1, then −3. (+1/−1) lies 4.28 eV above the valence-band top and 1.86 eV below the conduction-band bottom. It takes more than one electron at once (negative U), and there the charge 0 lies 0.52 eV higher. (−1/−3) isn't settled, and came out 5.55 eV above the valence-band top and 0.58 eV below the conduction-band bottom. It takes more than one electron at once (negative U), and there the charge −2 lies 0.30 eV higher.", "Counting from the valence-band top, the study from r²SCAN's energies, in the same gap, has (+1/−1) at 4.33 eV; (−1/−3) at 5.64 eV. Not all of that study's levels are settled.", "At a charge of +1, it has 4 N at 1.66 Å, where Si had 4 N at 1.73 Å. At a charge of −1, it has 3 N at 1.67 to 1.70 Å, where Si had 4 N at 1.73 Å, and lies 1.0 Å off the site. At a charge of −3, it has 2 N at 1.72 to 1.80 Å, where Si had 4 N at 1.73 Å, and lies 0.9 Å off the site, and one N atom has moved 1.0 Å away from the defect's site.", "The defect's own relaxation in HSE06 gained 0.00 eV at +1, 0.00 eV at 0, 0.01 eV at −1, 0.01 eV at −2 and 0.03 eV at −3.", "The following capture's numbers are only for information, and aren't settled, since one of its two states isn't counted as stable. At a charge of −3 the defect can capture a hole from the valence-band top, which frees 5.25 eV. The atoms then move, by 4.8 amu^½ Å in mass-weighted distance, and give 1.52 eV to phonons, so the emission peaks at 3.73 eV. Of that relaxation, 0.17 eV is the correction for the cell's size, mostly for the ions' polarisation beyond it. The motion and its forces are only those within the cell. By the forces that set off that motion, the phonons' mean energy is 60 meV, and so the Huang–Rhys factor is 25. That makes the band 0.71 eV wide at half its height in the cold, and 0.78 eV at 300 K. The two states' parabolas cross 2.3 eV up, which is the classical barrier to capture without light. Any error in HSE06's gap passes into these energies. This capture is at the level (−2/−3), 5.25 eV above the valence-band top and 0.89 eV below the conduction-band bottom. That isn't among the levels above, since the state at a charge of −2 misses being stable by 0.30 eV where it comes nearest. In that state, with one unpaired electron and 50% of the atoms' spin on one P, it has 3 N at 1.76 to 1.89 Å, where Si had 4 N at 1.73 Å, and lies 0.8 Å off the site.", "The levels on the other site are only for information, and are from r²SCAN's energies in the first supercell, counted from HSE06's valence-band top. On Si1 it costs 0.07 eV less in mid-gap, and has (+1/−1) at 4.38 eV; (−1/−2) at 5.41 eV; (−2/−3) at 5.65 eV.", "HSE06 often makes so wide a gap too narrow, by a few tenths of an eV or, in the widest, by over 2 eV, so levels may lie further from one edge or both than is given, and one just inside the true gap may be missed.", "Another form of this crystal is 3 meV per atom lower, so this one may be unstable to a distortion that this supercell can't hold."]}, "run_times": {"this_property": ["Our DFT code, r²SCAN single point (28 atoms, 36 k-points): 8 s on 4 vCPUs (AMD EPYC).", "Our DFT code, HSE06 single point with band energies (28 atoms, 24 k-points, bands at 1 k-point): 51 s on 16 vCPUs (AMD EPYC).", "Our DFT code, r²SCAN single point with band energies (28 atoms, 80 k-points, bands at 4 k-points): 10 s on 4 vCPUs (AMD EPYC).", "Our DFT code, r²SCAN DFPT Γ-point phonons, permittivity and Born charges with their ground state (28 atoms, 36 k-points, 36-point k-mesh for the density and further k-points of its own for the field's response): 52 s on 16 vCPUs (AMD EPYC).", "pydefect, finite-size charge corrections, 64 runs: 2 to 3 s each on 4 vCPUs (AMD EPYC), summing to 2.3 min.", "Its runs, timed or not, include those on the perfect crystal, and the semilocal search for the defect's structures."]}}